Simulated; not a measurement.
{"formula": "La4Ir2Ag5", "space_group": "P2/m", "property": "plasma frequency and Fermi velocity", "method": {"name": "r²SCAN", "program": "The DFT code and BoltzTraP2 26.3.1", "known_error": "In our tests on 28 metals, its plasma frequencies missed the measured ones by 13% in the median and were mostly too high, most of all in the magnets Fe and FeSn, at 1.7 and 2.6 times the measured."}, "notes": ["BoltzTraP2 interpolated the bands from 4212 irreducible k-points. The sums over the Fermi surface are at 300 K, without spin–orbit coupling. The plasma frequency is Drude's, unscreened. All electrons are taken to have one mean free path λ, which isn't calculated. Correlations that make electrons heavier are left out."], "values": {"plasma_frequency_eV": 2.42, "rms_fermi_velocity_1e5_m_per_s": 3.6, "resistivity_times_mean_free_path_1e-16_ohm_m2": 33.3, "lowest_plasma_frequency_eV": 1.98, "highest_plasma_frequency_eV": 2.87, "resistivity_times_mean_free_path_along_best_axis_1e-16_ohm_m2": 24.8, "resistivity_times_mean_free_path_along_worst_axis_1e-16_ohm_m2": 43.2}, "structure": {"cell": {"a": 7.531, "b": 3.938, "c": 9.213, "beta": 94.34}, "sites": [["La", "2m", 0.2744, 0, 0.5659], ["La", "2m", 0.3092, 0, 0.1453], ["Ir", "2n", 0.4305, 0.5, 0.3484], ["Ag", "1b", 0, 0.5, 0], ["Ag", "2n", 0.0428, 0.5, 0.322], ["Ag", "2n", 0.3083, 0.5, 0.854]], "relaxed_in": "r²SCAN", "starting_structure": "a calculated one from the Alexandria database"}, "ground_state": {"method": "r²SCAN", "program": "dft", "energy_above_hull_meV_per_atom": 55, "magnetic_order": "none"}, "notes_on_the_results": {"notes": ["The plasma frequency is 2.87 eV along b, 2.33 at 5° from c and 1.98 at 5° from the normal to the bc plane, with a root mean square of 2.42. On their own k-mesh, these sums have 0.43 states per eV and atom at the Fermi level.", "The resistivity times λ is 24.8 × 10⁻¹⁶ Ω m² along b, 37.3 at 18° from c and 43.2 at 18° from the normal to the bc plane, with a harmonic mean of 33.3."]}, "run_times": {"this_property": ["r²SCAN single point with band energies, 14 runs (11 atoms, 168 k-points): from 13 s (bands at 80 k-points) to 49 s (bands at 842 k-points) on 16 vCPUs (AMD EPYC), summing to 7.2 min.", "BoltzTraP2, band interpolation and Boltzmann transport, 4 runs (11 atoms, 7 bands): from 2 s (80 irreducible k-points) to 9 s (1,500 irreducible k-points) on 4 vCPUs, summing to 17 s.", "BoltzTraP2, band interpolation and Boltzmann transport (11 atoms, 7 bands, 4,212 irreducible k-points): 3.0 min on 32 vCPUs (AMD EPYC).", "Together these used 3.5 vCPU-hours."]}}